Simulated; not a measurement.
{"formula": "CsCdMnCl5", "space_group": "C2/c", "property": "band gap", "method": {"name": "HSE06, without phonons or spin–orbit coupling", "program": "dft"}, "notes": ["Whether the gap is direct is judged in the zone of the magnetic cell, which is twice as large as the crystal's primitive cell and folds its bands.", "Excitations within a partly filled d shell can absorb light far below this gap.", "The remaining notes are on the crystal's structure and ground state.", "r²SCAN+U+rVV10 can choose the wrong magnetic order, or give one to a crystal that really has none."], "values": {"band_gap_eV": 4.45, "gap_type": "direct", "least_direct_gap_eV": 4.45, "sizes_of_the_largest_moments_within_atomic_spheres_μB": {"Mn": 4.35}}, "structure": {"cell": {"a": 8.91, "b": 12.218, "c": 9.376, "beta": 111}, "sites": [["Cs", "4e", 0, 0.35, 0.25], ["Cd", "4a", 0, 0, 0], ["Mn", "4e", 0, 0.69, 0.25], ["Cl", "4e", 0, 0.0723, 0.25], ["Cl", "8f", 0.1067, 0.1996, 0.6016], ["Cl", "8f", 0.1924, 0.4191, 0.941]], "relaxed_in": "r²SCAN+U+rVV10 (U = 1.7 eV on Mn)", "starting_structure": "a calculated one from the Alexandria database"}, "ground_state": {"method": "r²SCAN+U+rVV10", "program": "dft", "energy_above_hull_meV_per_atom": 73, "band_gap_eV": 3.68, "magnetic_order": "antiferromagnetic"}, "notes_on_the_results": {"on_the_method": {"known_error": "We have no test on such salts of divalent manganese, and in our tests on ten ionic halides without moments, to which it gave 4 to 6 eV, HSE06 was 1.1 to 2.6 eV narrower than the measured band gap."}}, "run_times": {"this_property": ["HSE06 single point with band energies (32 atoms, 6 k-points, bands at 6 k-points, spin-polarised): 94 s on 32 vCPUs (Intel Xeon)."]}}